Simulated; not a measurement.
{"property": "hyperfine couplings of a paramagnetic defect, as ESR and ENDOR would see them", "host": "α-Al₂O₃", "formula": "Al2O3", "defect": "an interstitial H", "symbol": "H_i", "charge": 0, "spin_S": "1/2", "method": "Every coupling is calculated by DFT, and not measured, in the plane-wave PAW program VASP 6.6.1 (a patched build), with the tensors as in Szász, Hornos, Marsman and Gali (Phys. Rev. B 88, 075202). Each is under its method's name: the screened hybrid HSE06; DD-PBE0, an unscreened hybrid with a share of 1/ε∞ = 0.322 of exact exchange (with ε∞ from r²SCAN in our DFT code); the meta-GGA r²SCAN; or the GGA PBEsol. With less exact exchange a trapped carrier tends to spread further. The cell has 190 sites, on r²SCAN's lattice from our DFT code, with the Γ point alone, a cutoff of 400 eV and the PAW files Al_GW, H and O. The starting structure and the spin came from an earlier search over sites, shapes and spins, in r²SCAN and HSE06 in our DFT code. HSE06 relaxed it at that spin, aiming at forces under 0.05 eV/Å. Each method was then made self-consistent at that one structure and spin, from HSE06's orbitals. The contact term includes VASP's perturbative term for the core's polarisation at O, which VASP finds with a GGA's potential in every method. It leaves out the frozen core's polarisation at Al. The calculation is scalar-relativistic, with no spin–orbit coupling, and so has no g shift and no orbital term. It has no vibrations either. Nuclear spins, moments and abundances are from EasySpin's table, after Stone (IAEA INDC(NDS)-0658 and 0650).", "lab_check": "For nuclei other than transition-metal guests' own, the method passed its check against 73 measured couplings of 45 centres: HSE06's median error in a coupling's size was 7%, with 65 within 30%. DD-PBE0's was 7%, r²SCAN's 10% and PBEsol's 19%. HSE06's median error in 16 measured quadrupole couplings' sizes was 8%, and 58 of 71 centres had the point group of their source's model. Signs weren't checked, and many of the measured values were read from abstracts or from others' tables. Another 8 measured centres have no finished calculation.", "known_error": "In tests in HSE06 on a few centres, the largest coupling of the atom with the most spin changed by up to 7% in a cell twice as large (5 centres, in SiC, AlN, Si₃N₄ and HfO₂), by up to 3% with a higher cutoff and finer grids (9 centres), and by under 1% when relaxed further (10). In the first two of those tests, weaker couplings changed by up to 11% and 6%. All of those were at the Γ point. For five more centres in smaller cells of InGaZnO₄, In₂O₃ and ZnO, three of them at a mean-value point, the higher cutoff and finer grids changed none by over 4%. In narrower gaps the spin reaches further, and the errors are larger: for Se⁺ in Si, in PBEsol, 512 sites on a mesh changed the nearest Si's coupling by about 20%, and a weaker one by over a factor of two. Each PAW file was tested on a few small radicals or free ions, against all-electron X2C in PySCF in the same functional, with the coupling's operator by our own code. Each isotope below has VASP's error in a for the worst test with s-like spin, and for the worst with pure p or d spin, whose a comes from polarisation alone, where there was such a test. Those errors are percentages of the all-electron HSE06 value, and a positive one lies on the side away from zero. With p or d spin, much of r²SCAN's and PBEsol's difference from HSE06 in a is this error in the core's treatment, so b and the atoms' spins compare the functionals more fairly. The field gradients weren't tested in that way. Quadrupole couplings of B, Zn, Ga, Ge and In may be somewhat off. Searching 61 defects again, with three times the random moves, found a lower state at 7 of their 183 stable charges (4%).", "definitions": "Couplings are for H = S·A·I, with the state's whole spin S, and include the sign of the isotope's magnetic moment. The isotropic part a is the contact term. The axial part b is half of the dipolar principal value of largest size, so an axial tensor has a + 2b along its axis and a − b across it. At g = 2, 28.0 MHz splits a line by 1 mT. Vzz is the electric field gradient's principal value of largest size, and η is |Vxx − Vyy|/|Vzz|. In the methods other than HSE06, b and Vzz are from the principal values whose axes lie nearest to HSE06's. An atom's spin is the net spin, in electrons, of all the space that is nearer to it than to any other atom, so a vacancy's is shared among its neighbours. The parts by angular momentum are those within its PAW sphere, which misses much of a diffuse orbital and can take in some of a neighbour's. Places are in Å from the defect's middle. They and the axes are in the Cartesian frame of the primitive cell below. A small v is a vacancy.", "notes": ["In the search this charge was never the lowest, at any Fermi level in the gap, so it would be seen only out of equilibrium, as after light or irradiation.", "The quadrupole coupling of Al may be somewhat too small, through its PAW file."], "structure_in_HSE06": {"in_words": "One H lies between the sites, with 2 Al at 1.93 Å and 6 O at 2.03 Å.", "atoms_as_element_x_y_z_spin": ["H 0.00 0.00 0.00 0.66", "Al 0.00 0.00 1.93 0.00", "Al 0.00 0.00 -1.93 0.00", "O -1.69 0.10 1.11 0.05", "O -0.75 1.52 -1.11 0.05", "O -0.94 -1.42 -1.11 0.05", "O 0.94 1.41 1.11 0.05", "O 0.76 -1.52 1.11 0.05", "O 1.70 -0.11 -1.11 0.05"]}, "spin_on_all_atoms_by_element": {"HSE06": {"Al": 0.02, "H": 0.66, "O": 0.32}, "DD-PBE0": {"Al": 0.01, "H": 0.67, "O": 0.32}, "r²SCAN": {"Al": 0.01, "H": 0.66, "O": 0.33}, "PBEsol": {"Al": 0.03, "H": 0.61, "O": 0.36}}, "isotopes": {"¹H": {"I": "1/2", "γ/2π_MHz/T": 42.577, "natural_abundance_percent": 99.9885, "tests_on_radicals": {"with s-like spin": {"all_electron_a_in_HSE06_MHz": 1440, "VASP's_error_percent": {"HSE06": 0, "r²SCAN": 1, "PBEsol": 0}}}}, "¹⁷O": {"I": "5/2", "γ/2π_MHz/T": -5.774, "Q_barn": -0.0256, "natural_abundance_percent": 0.038, "tests_on_radicals": {"with s-like spin": {"all_electron_a_in_HSE06_MHz": -275, "VASP's_error_percent": {"HSE06": 3, "r²SCAN": 15, "PBEsol": 6}}, "with pure p spin": {"all_electron_a_in_HSE06_MHz": -58.8, "VASP's_error_percent": {"HSE06": 5, "r²SCAN": 69, "PBEsol": 19}}, "VASP's_error_in_b_in_HSE06_percent": 2}}, "²⁷Al": {"I": "5/2", "γ/2π_MHz/T": 11.103, "Q_barn": 0.1466, "natural_abundance_percent": 100.0, "tests_on_radicals": {"with s-like spin": {"all_electron_a_in_HSE06_MHz": 640, "VASP's_error_percent": {"HSE06": -1, "r²SCAN": -5, "PBEsol": 0}}, "with pure p spin": {"all_electron_a_in_HSE06_MHz": -118, "VASP's_error_percent": {"HSE06": 4, "r²SCAN": 11, "PBEsol": -4}}, "VASP's_error_in_b_in_HSE06_percent": 0}}}, "about_the_shells": "No symmetry was imposed on the runs. The approximate point group has those of the crystal's operations that keep the nearby atoms within 0.07 Å (0.2 Å in a flexible network, if its bonds match), and the main spins and their couplings within 15%, in HSE06 or on a mesh if one was run. Spins and tensors are averaged over it, since the supercell and its k-point often have less symmetry than the defect. Where they split like nuclei by more than that, the group found is too low. A shell is the nuclei of one element that lie about as far from the defect's middle and whose principal values match within about 5% of the largest, by symmetry or by chance. Its values are their mean, and its place, neighbours and axis are those of one of them. Only the defect's own atoms, those with the most spin and the most strongly coupled are given, and none that lies nearly as close to the defect's image in the next cell. The values are for one frozen structure, whose spin can be gathered on fewer atoms than ESR finds. A real centre that hops or tunnels between like distortions shows their average, and one on another of the host's sites may differ.", "approximate_point_group": "S6", "shells": [{"nucleus": "¹H", "count": 1, "role": "the defect's own and the one with the most spin in HSE06", "place_Å": "0.00 0.00 0.00", "neighbours": "2 Al at 1.93 Å and 6 O at 2.03 Å", "spin_on_each_atom": {"HSE06": 0.661, "DD-PBE0": 0.669, "r²SCAN": 0.655, "PBEsol": 0.611}, "spin_in_its_sphere_in_HSE06": {"s": 0.369, "p": 0.001}, "isotropic_a_MHz": {"HSE06": 1420, "DD-PBE0": 1440, "r²SCAN": 1444, "PBEsol": 1278}, "axial_b_MHz": {"HSE06": 8.29, "DD-PBE0": 8.32, "r²SCAN": 8.51, "PBEsol": 8.18}, "principal_values_in_HSE06_MHz": [1436, 1412, 1412], "axis_of_b_in_HSE06": "0.00 0.00 1.00"}, {"nucleus": "¹⁷O", "count": 6, "place_Å": "-0.75 1.52 -1.11", "from_the_nearest_atom_with_the_most_spin_Å": 2.03, "neighbours": "4 Al at 1.86 to 1.98 Å and 1 H at 2.03 Å", "spin_on_each_atom": {"HSE06": 0.051, "DD-PBE0": 0.051, "r²SCAN": 0.052, "PBEsol": 0.055}, "spin_in_its_sphere_in_HSE06": {"s": 0.005, "p": 0.042}, "isotropic_a_MHz": {"HSE06": -39.6, "DD-PBE0": -40.6, "r²SCAN": -42.2, "PBEsol": -37.5}, "core's_part_of_a_in_HSE06_MHz": 6.96, "axial_b_MHz": {"HSE06": -9.42, "DD-PBE0": -9.4, "r²SCAN": -9.75, "PBEsol": -9.5}, "principal_values_in_HSE06_MHz": [-58.5, -30.2, -30.1], "axis_of_b_in_HSE06": "-0.43 0.77 -0.47", "quadrupole_coupling_eQVzz/h_MHz": {"HSE06": 2.25, "DD-PBE0": 2.27, "r²SCAN": 2.16, "PBEsol": 2.06}, "η_in_HSE06": 0.52}, {"nucleus": "²⁷Al", "count": 2, "place_Å": "0.00 0.00 -1.93", "from_the_nearest_atom_with_the_most_spin_Å": 1.93, "neighbours": "6 O at 1.89 to 1.97 Å and 1 H at 1.93 Å", "spin_on_each_atom": {"HSE06": 0.003, "DD-PBE0": 0.003, "r²SCAN": 0.002, "PBEsol": 0.007}, "spin_in_its_sphere_in_HSE06": {"s": -0.003, "d": 0.006}, "isotropic_a_MHz": {"HSE06": -27.1, "DD-PBE0": -28.1, "r²SCAN": -27.7, "PBEsol": -16.2}, "axial_b_MHz": {"HSE06": 2.91, "DD-PBE0": 2.91, "r²SCAN": 2.69, "PBEsol": 3.12}, "principal_values_in_HSE06_MHz": [-30.0, -30.0, -21.3], "axis_of_b_in_HSE06": "0.00 0.00 1.00", "quadrupole_coupling_eQVzz/h_MHz": {"HSE06": 0.63, "DD-PBE0": 0.7, "r²SCAN": 0.57, "PBEsol": 0.29}}, {"nucleus": "²⁷Al", "count": 6, "place_Å": "-2.38 1.37 2.41", "from_the_nearest_atom_with_the_most_spin_Å": 3.66, "neighbours": "6 O at 1.85 to 1.97 Å", "spin_on_each_atom": {"HSE06": 0.002, "DD-PBE0": 0.002, "r²SCAN": 0.002, "PBEsol": 0.003}, "spin_in_its_sphere_in_HSE06": {"s": 0.001, "p": 0.001}, "isotropic_a_MHz": {"HSE06": 4.83, "DD-PBE0": 4.37, "r²SCAN": 5.31, "PBEsol": 7.43}, "axial_b_MHz": {"HSE06": 0.67, "DD-PBE0": 0.65, "r²SCAN": 0.68, "PBEsol": 0.73}, "principal_values_in_HSE06_MHz": [6.16, 4.27, 4.06], "axis_of_b_in_HSE06": "-0.40 0.62 0.67", "quadrupole_coupling_eQVzz/h_MHz": {"HSE06": 2.18, "DD-PBE0": 2.21, "r²SCAN": 2.06, "PBEsol": 2.06}, "η_in_HSE06": 0.5}, {"nucleus": "²⁷Al", "count": 6, "place_Å": "-2.39 1.38 -0.24", "from_the_nearest_atom_with_the_most_spin_Å": 2.77, "neighbours": "6 O at 1.85 to 1.98 Å", "spin_on_each_atom": {"HSE06": -0.001, "DD-PBE0": -0.001, "r²SCAN": -0.001, "PBEsol": 0.0}, "isotropic_a_MHz": {"HSE06": -2.52, "DD-PBE0": -2.56, "r²SCAN": -2.56, "PBEsol": -2.59}, "axial_b_MHz": {"HSE06": 0.69, "DD-PBE0": 0.7, "r²SCAN": 0.7, "PBEsol": 0.66}, "principal_values_in_HSE06_MHz": [-3.34, -3.09, -1.14], "axis_of_b_in_HSE06": "0.85 -0.51 0.12", "quadrupole_coupling_eQVzz/h_MHz": {"HSE06": 1.76, "DD-PBE0": 1.78, "r²SCAN": 1.66, "PBEsol": 1.64}, "η_in_HSE06": 0.38}, {"nucleus": "¹⁷O", "count": 6, "place_Å": "-1.65 2.87 -3.26", "from_the_nearest_atom_with_the_most_spin_Å": 4.64, "neighbours": "4 Al at 1.86 to 1.97 Å", "spin_on_each_atom": {"HSE06": 0.002, "DD-PBE0": 0.001, "r²SCAN": 0.002, "PBEsol": 0.002}, "spin_in_its_sphere_in_HSE06": {"p": 0.001}, "isotropic_a_MHz": {"HSE06": -1.49, "DD-PBE0": -1.38, "r²SCAN": -1.75, "PBEsol": -2.19}, "core's_part_of_a_in_HSE06_MHz": 0.14, "axial_b_MHz": {"HSE06": -0.3, "DD-PBE0": -0.29, "r²SCAN": -0.33, "PBEsol": -0.35}, "principal_values_in_HSE06_MHz": [-2.09, -1.19, -1.19], "axis_of_b_in_HSE06": "0.32 -0.53 0.78", "quadrupole_coupling_eQVzz/h_MHz": {"HSE06": 2.34, "DD-PBE0": 2.35, "r²SCAN": 2.23, "PBEsol": 2.19}, "η_in_HSE06": 0.51}, {"nucleus": "¹⁷O", "count": 6, "place_Å": "-3.84 1.38 1.08", "from_the_nearest_atom_with_the_most_spin_Å": 4.23, "neighbours": "4 Al at 1.85 to 1.97 Å", "spin_on_each_atom": {"HSE06": 0.002, "DD-PBE0": 0.001, "r²SCAN": 0.002, "PBEsol": 0.002}, "spin_in_its_sphere_in_HSE06": {"p": 0.001}, "isotropic_a_MHz": {"HSE06": -1.44, "DD-PBE0": -1.34, "r²SCAN": -1.67, "PBEsol": -2.02}, "core's_part_of_a_in_HSE06_MHz": 0.14, "axial_b_MHz": {"HSE06": -0.32, "DD-PBE0": -0.31, "r²SCAN": -0.34, "PBEsol": -0.37}, "principal_values_in_HSE06_MHz": [-2.08, -1.14, -1.09], "axis_of_b_in_HSE06": "0.86 -0.51 0.02", "quadrupole_coupling_eQVzz/h_MHz": {"HSE06": 2.33, "DD-PBE0": 2.33, "r²SCAN": 2.22, "PBEsol": 2.18}, "η_in_HSE06": 0.57}, {"nucleus": "²⁷Al", "count": 6, "place_Å": "0.00 -5.50 0.24", "from_the_nearest_atom_with_the_most_spin_Å": 5.51, "neighbours": "6 O at 1.85 to 1.97 Å", "spin_on_each_atom": {"HSE06": 0.0, "DD-PBE0": 0.0, "r²SCAN": 0.0, "PBEsol": 0.0}, "isotropic_a_MHz": {"HSE06": 1.21, "DD-PBE0": 1.07, "r²SCAN": 1.4, "PBEsol": 2.15}, "axial_b_MHz": {"HSE06": 0.14, "DD-PBE0": 0.13, "r²SCAN": 0.14, "PBEsol": 0.14}, "principal_values_in_HSE06_MHz": [1.48, 1.09, 1.06], "axis_of_b_in_HSE06": "0.10 0.99 0.00", "quadrupole_coupling_eQVzz/h_MHz": {"HSE06": 2.0, "DD-PBE0": 2.03, "r²SCAN": 1.89, "PBEsol": 1.88}, "η_in_HSE06": 0.08}], "agreement_between_methods": {"about": "Each is against HSE06. The overlap is 1 − Σ|s − s′|/Σ(|s| + |s′|) over all atoms, and is 1 where their spins are the same. The counts and the mean are over the shells above that have a principal value of 5 MHz or more in HSE06, and the mean is of the changes' sizes, in the principal value whose axis lies nearest to that of HSE06's largest.", "DD-PBE0": {"overlap_of_the_atoms'_spins": 0.99, "shells_with_the_same_sign_of_a": "4 of 4", "same_strongest_shell": true, "mean_change_in_the_largest_principal_value_percent": 4}, "r²SCAN": {"overlap_of_the_atoms'_spins": 0.99, "shells_with_the_same_sign_of_a": "4 of 4", "same_strongest_shell": true, "mean_change_in_the_largest_principal_value_percent": 4}, "PBEsol": {"overlap_of_the_atoms'_spins": 0.95, "shells_with_the_same_sign_of_a": "4 of 4", "same_strongest_shell": true, "mean_change_in_the_largest_principal_value_percent": 23}}, "host_crystal": {"space_group": "R-3c", "primitive_cell_Å": ["-4.7596 0.0000 0.0000", "2.3798 -4.1219 0.0000", "-2.3798 1.3740 4.3321"], "supercell_matrix": [[-2, -3, -1], [0, 2, -1], [3, 0, -1]], "nearest_image_Å": 12.7}, "run_times": ["a rough start in PBEsol or PBEsol+U, an HSE06 relaxation, and the couplings in HSE06 and then in the three other methods, in VASP (191 atoms): 3,862 s on 16 vCPUs (AMD EPYC)."]}